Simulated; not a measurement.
{"formula": "Sr7Sb3O2", "space_group": "I4/mmm", "property": "Bader charges", "method": {"name": "r²SCAN+rVV10, with Bader's analysis of the density", "program": "our DFT code", "known_error": "In our tests on over 100 crystals, our DFT code's and VASP's mean charges of an element differed by 0.01 e in the median, and by about 0.3 e at most, in perchlorates, where our DFT code's match a calculation with all the electrons."}, "notes": ["Sites are numbered by element in the order of the structure's list, and are given only where an element's atoms differ by 0.05 e or more.", "A Bader charge is not an oxidation state: in a salt it's usually smaller, and in an alloy it also counts how the atoms share the space.", "Our own script averages the atoms' charges, and gives any maximum of the density on a bond between two like atoms of a non-metal or metalloid to those atoms.", "Electrons between the atoms, as in an electride, count as an atom's unless the density has a maximum there.", "The values leave out spin–orbit coupling."], "structure": {"cell": {"a": 5.004, "c": 27.47}, "sites": [["Sr", "2a", 0, 0, 0], ["Sr", "4e", 0, 0, 0.2004], ["Sr", "8g", 0, 0.5, 0.0945], ["Sb", "2b", 0, 0, 0.5], ["Sb", "4e", 0, 0, 0.3212], ["O", "4e", 0, 0, 0.0917]], "relaxed_in": "r²SCAN+rVV10", "starting_structure": "a calculated one from the Alexandria database"}, "values": {"mean_charges_e": {"Sr": 1.36, "Sb": -2.15, "O": -1.54}, "charges_of_unlike_sites_e": {"Sr1": 1.32, "Sr2": 1.41, "Sr3": 1.35, "Sb1": -2.22, "Sb2": -2.12}, "mean_basin_volumes_Å3": {"Sr": 20.4, "Sb": 55.9, "O": 16.8}}, "ground_state": {"method": "r²SCAN+rVV10", "program": "our DFT code", "energy_above_hull_meV_per_atom": 53, "magnetic_order": "none"}, "run_times": {"this_property": ["Our DFT code, r²SCAN+rVV10 single point with Bader charges (12 atoms, 256 k-points): 36 s on 4 vCPUs (AMD EPYC)."]}}